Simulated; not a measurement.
{"formula": "Cu2CdSiSe3S", "space_group": "Cm", "property": "point defect", "of": {"defect": "interstitial H"}, "method": {"name": "HSE06 supercell at one k-point, with the atoms held where r²SCAN left them after a search in PBEsol, and corrected for its size", "program": "VASP 6.6.1, with our DFT code for the band gap and the permittivities, our DFT code for the step to the valence-band top, and pydefect 0.10.1 for the correction", "known_error": "Hydrogen's levels were 0.09 eV from measured ones on average in eight semiconductors. Any check of this hybrid's levels against measurement, here or in the notes, used r²SCAN's step from the supercell's highest filled level to the valence-band top. None was repeated with the hybrid's own step, which is used here. That step is calculated in our DFT code, and is taken to be the same in VASP."}, "notes": ["Charges from +1 to −1 were calculated, in a supercell of 48 atoms whose images lie 10.4 Å apart. There, at one mean-value k-point, away from Γ, VASP relaxed twelve defect structures with PBEsol, and then, with r²SCAN, the best at each charge that the defect held. A relaxation stops, often at its first step in the second functional, once it is predicted to gain under 4 meV more in the first or 8 meV in the second, and that gain is counted. One that runs out of steps may have up to 50 meV left. The size correction (after Kumagai and Oba) uses a static permittivity of 10.1 to 11.2 by axis.", "Only its likeliest places were calculated, so a lower one may have been missed. Only the nearest neighbours are listed, so longer bonds may be left out.", "The remaining notes are on the crystal's structure and ground state.", "r²SCAN puts Cu's and Ag's filled d levels too high, so such a compound's gap is typically 0.6 to 1.1 eV too narrow, and can close."], "values": {"host_band_gap_eV": 1.67, "stable_charges": [1, -1], "transition_levels": [{"charges": "+1/-1", "above_valence_band_eV": 0.97, "below_conduction_band_eV": 0.7}]}, "structure": {"cell": {"a": 7.996, "b": 8.022, "c": 6.658, "beta": 126.3}, "sites": [["Cu", "4b", 0, 0.2357, 0], ["Cd", "2a", 0.4883, 0, 0.4791], ["Si", "2a", 0.9994, 0, 0.4806], ["Se", "2a", 0.6423, 0, 0.2172], ["Se", "4b", 0.1274, 0.2235, 0.7484], ["S", "2a", 0.0897, 0, 0.2321]], "relaxed_in": "r²SCAN", "starting_structure": "a calculated one from the Open Quantum Materials Database"}, "ground_state": {"method": "r²SCAN", "program": "our DFT code", "energy_above_hull_meV_per_atom": 7, "magnetic_order": "none"}, "notes_on_the_results": {"notes": ["VASP then ran HSE06 on three of the defect's structures and on the perfect cell, with the atoms held. Those are the states that were stable in r²SCAN or might become so, and the hybrid hasn't tested any other charge. The valence-band top is the perfect cell's highest level, moved by HSE06's own step from its k-point to the true top, and the gap of 1.7 eV is HSE06's by our DFT code. The step from the perfect cell's highest filled level to the valence-band top is 0.26 eV, by two HSE06 runs in our DFT code on r²SCAN's structures: the perfect supercell at its one k-point, and the crystal's own cell on a k-mesh. Having only one k-point shifts that level, usually downwards through the exact exchange, and counting the step from it cancels that error.", "As the Fermi level rises through the gap, the defect's charge goes from +1 to −1. (+1/−1) lies 0.97 eV above the valence-band top and 0.70 eV below the conduction-band bottom. It takes more than one electron at once (negative U), and there the charge 0 lies 0.69 eV higher by a hydrogen-like estimate.", "Counting from the valence-band top, the study from r²SCAN's energies, in the same gap, has (+1/−1) at 0.94 eV.", "At a charge of +1, it has 1 S at 1.36 Å, and one Cu atom has moved 0.8 Å away from it. At a charge of −1, it has 1 Si at 1.50 Å."]}, "run_times": {"this_property": ["Our DFT code, r²SCAN single point (8 atoms, 60 k-points): 9 s on 4 vCPUs (AMD EPYC).", "Our DFT code, HSE06 single point with band energies (8 atoms, 100 k-points, bands at 2 k-points): 2.0 min on 16 vCPUs (Intel Xeon).", "Our DFT code, r²SCAN single point with band energies (8 atoms, 5×5×5 k-mesh, bands at 4 k-points): 28 s on 4 vCPUs (Intel Xeon).", "Our DFT code, r²SCAN DFPT Γ-point phonons, permittivity and Born charges with their ground state (8 atoms, 128 k-points, 432-point k-mesh for the density and further k-points of its own for the field's response): 2.2 min on 16 vCPUs (AMD EPYC).", "pydefect, finite-size charge corrections, 14 runs: 2 to 4 s each on 4 vCPUs (Intel Xeon), summing to 41 s.", "Our DFT code, HSE06 single point of the perfect supercell for the step to the valence-band top (48 atoms, 1 k-point): 18 s on 16 vCPUs (Intel Xeon).", "Our DFT code, HSE06 single point with band edges for the step to the valence-band top (8 atoms, 125 k-points): 22 s on 16 vCPUs (Intel Xeon).", "Its runs, timed or not, include those on the perfect crystal, and the semilocal search for the defect's structures."]}}